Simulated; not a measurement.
{"title": "The resistivity that dilute Cl adds to Al5W", "method": "Plane-wave PAW DFT in our DFT code, at 570 eV with a Fermi–Dirac smearing of 0.1 eV. In a small cell of 96 sites, r²SCAN relaxed each defect from one or more shaken starts with no symmetry, and the lowest end was searched for lower electronic and magnetic states in each functional but LAK, which is run without spin, and only where r²SCAN finds no moment. A moment that gains under 0.01 eV is dropped. That form, and up to two within 0.2 eV of it, were then relaxed with their symmetry held in a large cell of 216 sites at the crystal's own lattice, which chose between them. The resistivity is that of a lone defect in the infinite metal, to all orders in the large cell's self-consistent potential (on 3×3×3 k-points), and is averaged over its equivalent sites and orientations. One at.% is one defect for each 100 of the crystal's atoms. PBEsol, RPBE and LAK take the same structure, scaled to their own volume of the crystal. It's the cold, dilute limit, with no phonons, clusters or Kondo effect, and with no spin–orbit coupling unless that is named.", "our tests": "In our r²SCAN tests on about ten symmetric defects in six good metals, a denser mesh or a smearing of 0.04 eV changed the resistivity by at most 2%, and a cell of half the size by at most 4% (or 5% for one very weak scatterer). On 28 impurities' places, about twice as many fresh starts of the same kinds found nothing lower by more than about 0.01 eV, but other kinds of start often did. The functionals' spread is no bound on the error. Every guest between the sites also had a separate search, which began with it in a host atom's place. That found a lower form for about one in twelve, all in compounds, and their records give that form or tell of it. About half of all the guests between the sites also had a wider search in VASP, which led to a form lower than ours for about 4% of them, so some of the rest probably have one too. Where H, B, C, N, O, F, P, S, Cl or Ar stands for a host atom, it was also searched from farther off that site. That found a lower form or pair at about one site in five, as their records say. Other guests had that search only in a few roomy hosts. About 600 of the searched sites also had a wider search in VASP, which led to a still lower form or pair at about 4% of them, so some of the rest probably have one too.", "lab check": "This method passed its lab check on elemental metals. The main method differed from the measured residual resistivities of 67 solutes and vacancies, in 12 elemental metals, by 30% on average, where our limit for passing is 35%. The 6 vacancies were off by a factor of 1.6 on average (5 too high), and the 12 solutes in cobalt by a factor of 1.6 on average (11 too low). The worst was a magnetic solute, too low by a factor of 4.9 in r²SCAN, but within a quarter in three other functionals. The main method differed from 6 less certain values, among them Ru's only two, by a factor of 2.3 on average. We found no measurement for Rh, Ir or a compound.", "host": {"formula": "Al5W", "structure": "space group P6_322", "space group": "P6_322 (182)", "a, b and c in r²SCAN, Å": [4.869, 4.869, 8.835]}, "defects": [{"defect": "Cl between the sites", "the added resistivity in the dilute limit, in µΩ·cm per at.%, as a mean over directions": {"r²SCAN": 20.1, "PBEsol": 20.9, "RPBE": 21.0, "LAK": 20.4}, "the methods' range, as % of their mean": 4, "that resistivity along each axis, in r²SCAN": {"a": 18.2, "c": 23.9}, "that resistivity from the small cell, in r²SCAN": {"relaxed": 20.0, "relaxed, with spin–orbit coupling": 20.8}, "the relaxed defect, in r²SCAN": {"nearest atoms' distances from it, Å (and those of their sites in the perfect crystal)": ["3 Al at 2.20 (1.64)", "2 Al at 2.40 (2.21)"], "largest move of a host atom, Å": 0.56, "swelling of the crystal at a fixed number of sites, Å³, from the stress": 25.5}, "search": {"starts": 4, "of which ended in this form": 2, "next lowest ends, in r²SCAN": [{"eV higher, in the small cell": 1.23, "nearest atoms": {"Al": 4, "W": 1}, "shortest distance, Å": 2.19}, {"eV higher, in the small cell": 1.25, "nearest atoms": {"Al": 3, "W": 1}, "shortest distance, Å": 2.15}]}, "doubts": ["Some of these results are doubtful; see the notes after them."], "notes_on_the_results": {"doubts": ["Defects add very much in this crystal, as they do in semimetals. The value is only the slope at vanishing concentration, with the pure, cold crystal's Fermi level. A whole at.% would shift and blur the bands, and may add far less, as it may at room temperature.", "Its r²SCAN energy of formation is about 0.3 eV lower than in the small cell, and so may not have converged."]}}, {"defect": "Cl on the Al site 2b", "the added resistivity in the dilute limit, in µΩ·cm per at.%, as a mean over directions": {"r²SCAN": 15.6, "PBEsol": 15.4, "RPBE": 15.5, "LAK": 15.6}, "the methods' range, as % of their mean": 1, "that resistivity along each axis, in r²SCAN": {"a": 12.3, "c": 22.2}, "that resistivity from the small cell, in r²SCAN": {"relaxed": 15.5, "with the host's atoms left on their sites": 16.2, "relaxed, with spin–orbit coupling": 17.2}, "the relaxed defect, in r²SCAN": {"nearest atoms' distances from it, Å (and those of their sites in the perfect crystal)": ["1 Al at 2.55 (2.38)", "2 W at 2.57 (2.62)", "2 Al at 2.64 (2.56)", "2 Al at 2.83 (2.79)", "2 Al at 2.98 (3.00)", "2 Al at 3.07 (3.05)"], "largest move of a host atom, Å": 0.18, "distance from the site's middle, Å": 0.43, "swelling of the crystal at a fixed number of sites, Å³, from the stress": 6.6}, "search": {"starts": 2, "of which ended in this form": 2}, "doubts": ["Some of these results are doubtful; see the notes after them."], "notes_on_the_results": {"doubts": ["Defects add very much in this crystal, as they do in semimetals. The value is only the slope at vanishing concentration, with the pure, cold crystal's Fermi level. A whole at.% would shift and blur the bands, and may add far less, as it may at room temperature."]}}, {"defect": "Cl on the Al site 2d", "the added resistivity in the dilute limit, in µΩ·cm per at.%, as a mean over directions": {"r²SCAN": 56.9, "PBEsol": 56.8, "RPBE": 57.6, "LAK": 54.8}, "the methods' range, as % of their mean": 5, "that resistivity along each axis, in r²SCAN": {"a": 50.6, "c": 69.4}, "that resistivity from the small cell, in r²SCAN": {"relaxed": 57.3, "with the host's atoms left on their sites": 55.2, "relaxed, with spin–orbit coupling": 58.7}, "the relaxed defect, in r²SCAN": {"nearest atoms' distances from it, Å (and those of their sites in the perfect crystal)": ["2 W at 2.63 (2.66)", "1 Al at 2.64 (2.48)", "2 Al at 2.72 (2.58)", "2 Al at 2.84 (2.75)", "2 Al at 2.95 (2.92)", "2 Al at 3.02 (2.99)", "1 W at 3.23 (3.14)"], "largest move of a host atom, Å": 0.16, "distance from the site's middle, Å": 0.33, "swelling of the crystal at a fixed number of sites, Å³, from the stress": 4.9}, "search": {"starts": 2, "of which ended in this form": 2}, "doubts": ["Some of these results are doubtful; see the notes after them."], "notes_on_the_results": {"doubts": ["Defects add very much in this crystal, as they do in semimetals. The value is only the slope at vanishing concentration, with the pure, cold crystal's Fermi level. A whole at.% would shift and blur the bands, and may add far less, as it may at room temperature."]}}, {"defect": "Cl bound to a vacancy on the Al site 6g", "the added resistivity in the dilute limit, in µΩ·cm per at.%, as a mean over directions": {"r²SCAN": 26.7, "PBEsol": 27.7, "RPBE": 27.9, "LAK": 27.1}, "the methods' range, as % of their mean": 4, "that resistivity along each axis, in r²SCAN": {"a": 26.5, "c": 27.1}, "that resistivity from the small cell, in r²SCAN": {"relaxed": 27.5, "with the host's atoms left on their sites": 40.8, "relaxed, with spin–orbit coupling": 28.7}, "the relaxed defect, in r²SCAN": {"nearest atoms' distances from it, Å (and those of their sites in the perfect crystal)": ["1 Al at 2.30 (2.08)", "1 Al at 2.44 (2.28)", "1 W at 2.49 (2.47)", "1 Al at 2.70 (2.62)", "1 Al at 2.78 (2.60)", "1 Al at 2.83 (2.76)"], "largest move of a host atom, Å": 0.24, "distance from the site's middle, Å": 0.77, "swelling of the crystal at a fixed number of sites, Å³, from the stress": 8.2}, "search": {"starts": 2, "of which ended in this form": 1, "next lowest ends, in r²SCAN": [{"eV higher, in the small cell": 0.23, "nearest atoms": {"W": 1, "Al": 7}, "shortest distance, Å": 2.4}]}, "doubts": ["Some of these results are doubtful; see the notes after them."], "notes_on_the_results": {"doubts": ["Defects add very much in this crystal, as they do in semimetals. The value is only the slope at vanishing concentration, with the pure, cold crystal's Fermi level. A whole at.% would shift and blur the bands, and may add far less, as it may at room temperature."]}}, {"defect": "Cl bound to a vacancy on the W site", "the added resistivity in the dilute limit, in µΩ·cm per at.%, as a mean over directions": {"r²SCAN": 95.9, "PBEsol": 97.0, "RPBE": 100.0, "LAK": 97.2}, "the methods' range, as % of their mean": 4, "that resistivity along each axis, in r²SCAN": {"a": 85.9, "c": 116.0}, "that resistivity from the small cell, in r²SCAN": {"relaxed": 97.0, "with the host's atoms left on their sites": 83.4, "relaxed, with spin–orbit coupling": 98.9}, "the relaxed defect, in r²SCAN": {"nearest atoms' distances from it, Å (and those of their sites in the perfect crystal)": ["1 Al at 2.31 (2.09)", "1 Al at 2.32 (2.00)", "1 Al at 2.34 (2.05)"], "largest move of a host atom, Å": 0.33, "distance from the site's middle, Å": 1.02, "swelling of the crystal at a fixed number of sites, Å³, from the stress": 17.0}, "search": {"starts": 2, "of which ended in this form": 2}, "doubts": ["Some of these results are doubtful; see the notes after them."], "notes_on_the_results": {"doubts": ["Defects add very much in this crystal, as they do in semimetals. The value is only the slope at vanishing concentration, with the pure, cold crystal's Fermi level. A whole at.% would shift and blur the bands, and may add far less, as it may at room temperature."]}}], "where it sits": {"about": "Each place's energy over the lowest one's, in eV, with any host atom that it replaces returned to the crystal. Vibrations are left out, and this doesn't say how much dissolves. The energies depend on the host's chemical potentials, and are given at the two outer bounds, where one of its own point defects costs nothing. A compound that forms a second phase first can stop an eV or more short of either. A functional is left out if those defects lack it, or if in it they would form by themselves. A place that is lowest at both bounds is lowest at any composition, and otherwise these don't settle it.", "at the bound that is rich in Al": {"between the sites": {"r²SCAN": 2.01, "PBEsol": 2.04, "RPBE": 2.02}, "on the Al site 2b": {"r²SCAN": 1.81, "PBEsol": 1.62, "RPBE": 1.71}, "on the Al site 2d": {"r²SCAN": 1.55, "PBEsol": 1.38, "RPBE": 1.5}, "bound to a vacancy on the Al site 6g": {"r²SCAN": 1.19, "PBEsol": 1.11, "RPBE": 1.16}, "bound to a vacancy on the W site": {"r²SCAN": 0.0, "PBEsol": 0.0, "RPBE": 0.0}}, "at the bound that is rich in W": {"between the sites": {"r²SCAN": 1.36, "PBEsol": 1.42, "RPBE": 1.34}, "on the Al site 2b": {"r²SCAN": 0.62, "PBEsol": 0.51, "RPBE": 0.56}, "on the Al site 2d": {"r²SCAN": 0.36, "PBEsol": 0.27, "RPBE": 0.34}, "bound to a vacancy on the Al site 6g": {"r²SCAN": 0.0, "PBEsol": 0.0, "RPBE": 0.0}, "bound to a vacancy on the W site": {"r²SCAN": 2.0, "PBEsol": 1.84, "RPBE": 1.72}}, "halfway between those": {"between the sites": {"r²SCAN": 1.09, "PBEsol": 1.17, "RPBE": 1.1}, "on the Al site 2b": {"r²SCAN": 0.62, "PBEsol": 0.51, "RPBE": 0.56}, "on the Al site 2d": {"r²SCAN": 0.36, "PBEsol": 0.27, "RPBE": 0.34}, "bound to a vacancy on the Al site 6g": {"r²SCAN": 0.0, "PBEsol": 0.0, "RPBE": 0.0}, "bound to a vacancy on the W site": {"r²SCAN": 0.41, "PBEsol": 0.36, "RPBE": 0.28}}}, "series": ["The resistivity of Cl between the sites in conductors for wiring (those whose own defects typically add over 60 µΩ·cm per at.%)", "The resistivity of foreign atoms between the sites of Al5W", "The resistivity of Cl in place of an atom in conductors for wiring (those whose own defects typically add over 60 µΩ·cm per at.%)", "The resistivity of foreign atoms on the Al site 2b of Al5W", "The resistivity of foreign atoms on the Al site 2d of Al5W", "The resistivity of foreign atoms on the Al site 6g of Al5W", "The resistivity of foreign atoms on the W site of Al5W"], "structures, in r²SCAN": {"crystal": {"primitive vectors, Å": [[4.869, 0.0, 0.0], [-2.4345, 4.2167, 0.0], [0.0, 0.0, 8.8346]], "atoms, Å": ["Al 0 0 6.6259", "Al 0 0 2.2086", "Al 0 2.8111 6.6259", "Al 2.4345 1.4056 2.2086", "Al 0.8212 1.4223 0", "Al -0.8212 1.4223 4.4173", "Al 1.6423 0 4.4173", "Al 3.2267 0 0", "Al -1.6133 2.7944 0", "Al 1.6133 2.7944 4.4173", "W 0 2.8111 2.2086", "W 2.4345 1.4056 6.6259"], "supercell, in primitive vectors": [[3, 0, 0], [0, 3, 0], [0, 0, 2]]}, "Cl between the sites": {"place in the crystal, Å": [0.0, 0.0, 0.0], "nearest atoms, from there": ["Cl 0 0 0", "Al 1.099 1.903 0", "Al 1.099 -1.903 0", "Al -2.198 0 0", "Al 0 0 2.403", "Al 0 0 -2.403", "Al 3.207 0 0", "Al -1.604 2.778 0", "Al -1.604 -2.778 0", "Al 2.437 1.383 2.216", "Al -0.021 2.802 -2.216", "Al 2.437 -1.383 -2.216", "Al -2.416 1.419 2.216", "Al -0.021 -2.802 2.216", "Al -2.416 -1.419 -2.216", "W -0.002 2.876 2.256", "W 2.492 1.437 -2.256", "W 2.492 -1.437 2.256", "W -2.49 1.44 -2.256", "W -2.49 -1.44 2.256", "W -0.002 -2.876 -2.256", "Al 0.771 4.408 0.038", "Al 3.432 -2.871 0.038", "Al 3.432 2.871 -0.038", "Al -4.202 1.536 -0.038", "Al 0.771 -4.408 -0.038", "Al -4.202 -1.536 0.038"]}, "Cl on the Al site 2b": {"place in the crystal, Å": [0.0, 0.0, 6.626], "nearest atoms, from there": ["Cl 0 0.434 0", "Al 0.819 -1.42 2.187", "Al -0.819 -1.42 -2.187", "W 2.372 1.419 -0.003", "W -2.372 1.419 0.003", "Al 1.648 -0.044 -2.246", "Al -1.648 -0.044 2.246", "Al 2.427 -1.443 -0.005", "Al -2.427 -1.443 0.005", "Al -0.821 1.457 -2.287", "Al 0.821 1.457 2.287", "W 0 -2.911 0", "Al 0 2.988 0", "Al 3.186 -0.004 2.207", "Al -3.186 -0.004 -2.207", "Al 1.599 -2.794 -2.208", "Al -1.599 -2.794 2.208", "Al 1.597 2.79 -2.23", "Al -1.597 2.79 2.23", "Al -0.004 -0.012 -4.405", "Al 0.004 -0.012 4.405", "Al 4.033 1.428 -2.202", "Al -4.033 1.428 2.202", "Al 3.258 2.794 2.206", "Al -3.258 2.794 -2.206"]}, "Cl on the Al site 2d": {"place in the crystal, Å": [0.0, 2.811, 6.626], "nearest atoms, from there": ["Cl 0.287 0.165 0", "Al -0.843 -1.424 -2.215", "Al -1.655 -0.018 2.215", "W 2.418 -1.366 0.002", "W 0.026 2.778 -0.002", "Al 0.82 -1.462 2.266", "Al -0.856 1.441 -2.266", "Al -0.03 -2.84 0.003", "Al -2.475 1.394 -0.003", "Al 1.712 0 -2.309", "Al 0.856 1.483 2.309", "W -2.507 -1.448 0", "Al 2.573 1.485 0", "Al 1.625 -2.792 -2.202", "Al -1.605 2.804 2.202", "Al 3.246 -0.009 2.216", "Al 1.615 2.816 -2.216", "Al -3.255 -0.028 -2.203", "Al -1.652 -2.804 2.203", "W 0.002 0.001 -4.384", "W 0.002 0.002 4.384", "Al 3.241 -2.807 2.197", "Al -0.81 4.211 -2.197", "Al 4.066 -1.406 -2.197", "Al 0.816 4.224 2.197", "Al -3.249 -2.83 -2.209", "Al -4.075 -1.399 2.209"]}, "Cl bound to a vacancy on the Al site 6g": {"place in the crystal, Å": [0.821, 1.422, 0.0], "nearest atoms, from there": ["Cl -0.038 -0.609 -0.466", "Al 1.561 -0.005 2.18", "Al -0.039 2.717 0.027", "Al -2.383 1.35 0.008", "W 1.638 -0.03 -2.214", "Al -0.806 -1.376 2.272", "Al 2.422 1.361 0.019", "Al -0.871 1.443 -2.237", "W -0.849 1.459 2.296", "Al 2.482 -1.442 0.029", "Al -0.967 -1.522 -2.364", "Al 0.071 -2.993 0.023", "Al -2.659 -1.428 -0.034", "Al 1.599 2.776 -2.183", "Al -3.226 0.009 2.2", "Al 1.6 2.788 2.216", "W 1.626 -2.831 2.219", "W -3.273 -0.012 -2.228", "Al 1.64 -2.856 -2.216", "Al 0.794 1.369 -4.414", "Al 0.82 -1.432 -4.414", "Al 0.8 1.382 4.436", "Al -1.651 0.009 -4.435", "Al 0.836 -1.42 4.437", "Al -1.644 0.024 4.447", "Al 4.041 1.382 -2.21", "W -3.232 -2.816 2.184"]}, "Cl bound to a vacancy on the W site": {"place in the crystal, Å": [0.0, 2.811, 2.209], "nearest atoms, from there": ["Cl 0.525 0.846 -0.217", "Al -0.806 -1.311 2.169", "Al -1.614 -0.047 -2.241", "Al 0.849 -1.42 -2.246", "Al -2.452 -1.395 -0.014", "Al 1.637 -0.05 2.304", "Al 0.009 -2.829 -0.011", "Al -0.804 1.433 2.311", "Al 2.51 -1.501 -0.011", "Al -2.559 1.414 -0.025", "Al 0.836 1.371 -2.445", "Al 0.016 3.117 0.054", "Al 2.71 1.574 0.057", "Al 1.617 -2.752 2.19", "Al -3.194 -0.013 2.191", "Al -1.619 -2.76 -2.202", "Al -1.6 2.775 -2.212", "Al 3.211 -0.044 -2.211", "Al 1.594 2.819 2.254", "Al -0.002 -0.003 4.426", "Al -0.022 -0.052 -4.434", "Al -3.207 -2.803 2.212", "W -2.412 4.186 0.015", "Al -4.067 -1.382 -2.226", "Al -0.826 -4.23 2.213", "Al 0.838 4.22 -2.236", "Al 4.07 -1.397 2.244"]}}, "run_times": ["r²SCAN relaxation of the perfect crystal in our DFT code (12 atoms): 27 s on 8 vCPUs (AMD EPYC).", "r²SCAN relaxations from several starts, without symmetry, in our DFT code, 5 runs (96 to 97 atoms): 440 to 1,622 s each on 16 vCPUs (AMD EPYC, Intel Xeon, Intel Xeon 6975P-C, Intel Xeon Platinum 8488C).", "r²SCAN search for lower electronic states in our DFT code, 5 runs (96 to 97 atoms): 262 to 973 s each on 16 vCPUs (AMD EPYC, Intel Xeon, Intel Xeon 6975P-C).", "PBEsol stresses of the perfect crystal, for its volume, in our DFT code (12 atoms): 53 s on 8 vCPUs (AMD EPYC).", "PBEsol search for lower electronic states in our DFT code, 5 runs (96 to 97 atoms): 172 to 549 s each on 16 vCPUs (AMD EPYC, AMD EPYC 9755, Intel Xeon 6975P-C).", "RPBE stresses of the perfect crystal, for its volume, in our DFT code (12 atoms): 53 s on 8 vCPUs (AMD EPYC).", "RPBE search for lower electronic states in our DFT code, 5 runs (96 to 97 atoms): 238 to 586 s each on 16 vCPUs (Intel Xeon, Intel Xeon 6975P-C).", "r²SCAN relaxation in our DFT code, 5 runs (216 to 217 atoms): 280 to 1,543 s each on 16 vCPUs (AMD EPYC, Intel Xeon, Intel Xeon 6975P-C).", "r²SCAN residual resistivity in our DFT code, 14 runs (96 to 217 atoms): 118 to 1,115 s each on 16 vCPUs (AMD EPYC, AMD EPYC 9755, Intel Xeon, Intel Xeon 6975P-C, Intel Xeon Platinum 8488C).", "PBEsol residual resistivity in our DFT code, 5 runs (216 to 217 atoms): 327 to 983 s each on 16 vCPUs (AMD EPYC, Intel Xeon, Intel Xeon 6975P-C).", "RPBE residual resistivity in our DFT code, 5 runs (216 to 217 atoms): 429 to 858 s each on 16 vCPUs (AMD EPYC 9755, Intel Xeon, Intel Xeon Platinum 8488C).", "LAK stresses of the perfect crystal, for its volume, in our DFT code (12 atoms): 88 s on 8 vCPUs (Intel Xeon).", "LAK residual resistivity in our DFT code, 5 runs (216 to 217 atoms): 440 to 733 s each on 16 vCPUs (AMD EPYC, AMD EPYC 9755, Intel Xeon, Intel Xeon 6975P-C).", "r²SCAN+SOC residual resistivity in our DFT code, in which at least one calculation stopped for want of memory, 5 runs: 3 to 1,236 s each on 16 vCPUs (Intel Xeon, Intel Xeon 6975P-C, Intel Xeon Platinum 8488C).", "r²SCAN+SOC residual resistivity in our DFT code, 5 runs (96 to 97 atoms): 42 to 76 s each on one H100.", "r²SCAN single point on the perfect supercell in our DFT code, 2 runs (96 to 216 atoms): 33 to 43 s each on 16 vCPUs (AMD EPYC).", "PBEsol single point on the perfect supercell in our DFT code (216 atoms): 43 s on 16 vCPUs (AMD EPYC).", "RPBE single point on the perfect supercell in our DFT code (216 atoms): 62 s on 16 vCPUs (AMD EPYC).", "r²SCAN stresses of the perfect crystal, for its volume, in our DFT code (12 atoms): 86 s on 8 vCPUs (Intel Xeon)."]}